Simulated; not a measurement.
{"formula": "MgMnF4", "space_group": "C2/c", "property": "Bader charges", "method": {"name": "r²SCAN+U (U = 1.7 eV on Mn), with Bader's analysis of the density", "program": "our DFT code", "known_error": "In our tests on over 100 crystals, our DFT code's and VASP's mean charges of an element differed by 0.01 e in the median, and by about 0.3 e at most, in perchlorates, where our DFT code's match a calculation with all the electrons."}, "notes": ["A Bader charge is not an oxidation state: in a salt it's usually smaller, and in an alloy it also counts how the atoms share the space.", "Our own script averages the atoms' charges, and gives any maximum of the density on a bond between two like atoms of a non-metal or metalloid to those atoms.", "The remaining notes are on the crystal's structure and ground state.", "In our tests on five chlorides and bromides, the gap in r²SCAN with a U was up to 1.5 eV too narrow. We have tested no fluoride, whose gap may be several eV too narrow.", "r²SCAN+U can choose the wrong magnetic order, or give one to a crystal that really has none."], "caution": "The crystal's structure or ground state is in some doubt; see the notes after the results.", "structure": {"cell": {"a": 6.903, "b": 10.793, "c": 4.961, "beta": 132.11}, "sites": [["Mg", "4e", 0, 0.0874, 0.25], ["Mn", "4e", 0, 0.6497, 0.25], ["F", "8f", 0.1708, 0.206, 0.1705], ["F", "8f", 0.2359, 0.039, 0.7742]], "relaxed_in": "r²SCAN+U (U = 1.7 eV on Mn)", "starting_structure": "a calculated one from the Alexandria database"}, "values": {"mean_charges_e": {"Mg": 1.8, "Mn": 1.67, "F": -0.87}, "mean_basin_volumes_Å3": {"Mg": 4.6, "Mn": 10.1, "F": 13.5}}, "ground_state": {"method": "r²SCAN+U", "program": "our DFT code", "energy_above_hull_meV_per_atom": 38, "magnetic_order": "antiferromagnetic", "kind_of_order_is_decided_in_this_method": false}, "notes_on_the_results": {"notes": ["The remaining notes are on the crystal's structure and ground state.", "Another structure of this formula, one from Alexandria in space group P2_1/c, lies 31 meV per atom below the crystal.", "The magnetic order is undecided, since the lowest states are too close to rank with confidence.", "The gap depends on the order: in r²SCAN+U and on the same k-points, another state, with a net moment of 5.0 μB per formula unit, has a gap that is 0.34 eV narrower."]}, "run_times": {"this_property": ["Our DFT code, r²SCAN+U single point with Bader charges (24 atoms, 144 k-points, spin-polarised): 33 s on 16 vCPUs (AMD EPYC)."]}}